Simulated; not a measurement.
{"formula": "Sr2BiAlS5", "space_group": "Cmc2_1", "property": "elastic stiffness", "method": {"name": "r²SCAN, from the stresses under strains of about 1% with the atoms relaxed, at 0 K", "program": "dft", "known_error": "In our tests of r²SCAN on semiconductors and insulators without moments, the bulk modulus was typically 6% from the measured one (167 crystals), and the shear modulus 4%, mostly too high (57)."}, "notes": ["The constants are the independent ones, in Voigt's notation, with x along a and y in the plane of a and b.", "The first three moduli are a polycrystal's, as Hill's means of Reuss's and Voigt's bounds, and they give the sound speeds and the Debye temperature. The hydrostatic bulk modulus is a single crystal's, in the limit of zero pressure. The minimum conductivity is Cahill's estimate of what vibrations alone would carry in the same solid fully disordered, at high temperature, and isn't the crystal's.", "An elastically stable crystal can still have unstable vibrations.", "The values leave out spin–orbit coupling.", "The remaining notes are on the crystal's structure and ground state.", "Without spin–orbit coupling, the gap in r²SCAN of a compound of Pb, Bi or Po can be far wider than the real one, as it is in PbTe and Bi₂Te₃.", "With spin–orbit coupling a gap in r²SCAN is usually too narrow, so it needn't be nearer the real one than the gap without."], "structure": {"cell": {"a": 3.971, "b": 17.741, "c": 12.581}, "sites": [["Sr", "4a", 0, 0.1115, 0], ["Sr", "4a", 0, 0.1262, 0.3504], ["Bi", "4a", 0, 0.2032, 0.646], ["Al", "4a", 0, 0.4505, 0.263], ["S", "4a", 0, 0.0245, 0.6716], ["S", "4a", 0, 0.2867, 0.9951], ["S", "4a", 0, 0.3271, 0.31], ["S", "4a", 0, 0.3484, 0.6729], ["S", "4a", 0, 0.4919, 0.9184]], "relaxed_in": "r²SCAN", "starting_structure": "a calculated one from the Alexandria database"}, "values": {"bulk_modulus_GPa": 48.5, "shear_modulus_GPa": 25.2, "young_modulus_GPa": 64.5, "poisson_ratio": 0.28, "elastically_stable": true, "elastic_constants_GPa": {"C11": 106, "C12": 30.6, "C13": 31.5, "C22": 67.0, "C23": 38.7, "C33": 66.6, "C44": 21.2, "C55": 36.8, "C66": 29.6}, "density_g_per_cm3": 4.28, "hydrostatic_bulk_modulus_GPa": 47.9, "bulk_modulus_bounds_GPa": [47.9, 49.0], "shear_modulus_bounds_GPa": [23.7, 26.8], "universal_anisotropy_index": 0.68, "bulk_over_shear_modulus": 1.92, "young_moduli_along_x_y_z_GPa": [87.9, 42.9, 42.2], "linear_compressibilities_along_x_y_z_per_TPa": [4.68, 8.12, 8.08], "longitudinal_sound_speed_km_per_s": 4.38, "transverse_sound_speed_km_per_s": 2.43, "mean_sound_speed_km_per_s": 2.7, "debye_temperature_K": 277, "minimum_lattice_thermal_conductivity_W_per_m_K": 0.61}, "ground_state": {"method": "r²SCAN", "program": "dft", "energy_above_hull_meV_per_atom": 12, "magnetic_order": "none"}, "run_times": {"this_property": ["r²SCAN relaxation in a fixed cell for the elastic constants, 7 runs (18 atoms, 81 k-points): from 28 s (5 steps) to 68 s (6 steps) on 16 vCPUs (AMD EPYC), summing to 5.8 min."]}}